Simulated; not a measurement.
{"formula": "MoRhPt3", "space_group": "Cm", "property": "relaxed structure and formation energy", "method": {"name": "r²SCAN", "program": "dft", "known_error": "On alloys and other crystals with few anions or none in our tests, it missed measured formation enthalpies by 0.05 eV per atom and volumes by 1.5% on average. Its competing phases and elements may have used any of our builds. Put on one zero, their energies agreed within 0.13 meV per atom in nine of ten, but about one magnetic run in fifty ended in another state."}, "notes": ["A learned potential took the relaxation's first steps, and DFT finished it. No distortion of lower symmetry was looked for, except any that an order of spins or orbitals brings, so the crystal may be unstable against one.", "The values with spin–orbit coupling rest on a further run, with no atom moved. All the others leave it out.", "The hull is built from a list of measured and predicted phases of these elements, in the same method. Most of those were relaxed by a learned potential and then loosely by DFT, which in a few left the potential's cell as it was.", "In our tests the cohesive energies of 22 transition metals missed by 0.4 eV per atom on average, and a compound carries its elements' errors in proportion.", "The states at the Fermi level are averaged over about 0.1 eV.", "A label such as Mo1 counts that element's sites, in the structure's order.", "The formation energy is relative to bcc Mo, fcc Rh and fcc Pt.", "Our list of phases has no other structure of this formula, so none was compared."], "structure": {"cell": {"a": 14.178, "b": 3.881, "c": 5.532, "beta": 100.43}, "sites": [["Mo", "2a", 0, 0, 0], ["Mo", "2a", 0.2186, 0, 0.5999], ["Rh", "2a", 0.4092, 0, 0.7205], ["Rh", "2a", 0.7992, 0, 0.4124], ["Pt", "2a", 0.0096, 0, 0.5152], ["Pt", "2a", 0.2025, 0, 0.1028], ["Pt", "2a", 0.4131, 0, 0.213], ["Pt", "2a", 0.6063, 0, 0.8066], ["Pt", "2a", 0.6082, 0, 0.3088], ["Pt", "2a", 0.8069, 0, 0.9028]], "relaxed_in": "r²SCAN", "before_relaxation": {"source": "a calculated one from the Alexandria database", "space_group": "Cm", "cell": {"a": 14.277, "b": 3.912, "c": 5.575, "beta": 100.36}, "sites": [["Mo", "2a", 0, 0, 0], ["Mo", "2a", 0.2171, 0, 0.5997], ["Rh", "2a", 0.4082, 0, 0.7177], ["Rh", "2a", 0.7987, 0, 0.409], ["Pt", "2a", 0.0087, 0, 0.5131], ["Pt", "2a", 0.2025, 0, 0.1014], ["Pt", "2a", 0.4125, 0, 0.2112], ["Pt", "2a", 0.6058, 0, 0.8048], ["Pt", "2a", 0.6075, 0, 0.3068], ["Pt", "2a", 0.8065, 0, 0.9007]]}}, "values": {"formation_energy_eV_per_atom": -0.245, "energy_above_hull_meV_per_atom": 38, "cohesive_energy_eV_per_atom": 5.87, "band_gap_eV": 0.0, "states_at_fermi_level_per_eV_per_atom": 0.74, "unenhanced_sommerfeld_coefficient_mJ_per_K2_per_mol_of_atoms": 1.75, "density_g_per_cm3": 17.4, "volume_Å3_per_atom": 14.97, "magnetic_order": "none", "formation_energy_with_spin_orbit_eV_per_atom": -0.237, "band_gap_with_spin_orbit_eV": 0.0, "states_at_fermi_level_with_spin_orbit_per_eV_per_atom": 0.76, "dimensions_of_bonding": 3, "is_polar": true, "nearest_neighbours_Å": {"Mo–Rh": 2.56, "Rh–Pt": 2.66, "Mo–Pt": 2.68}, "neighbours": {"Mo1": "2 Rh at 2.66 Å and 10 Pt at 2.68 to 2.84 Å [cuboctahedron]", "Mo2": "3 Rh (2 at 2.56 and 1 at 2.66 Å) and 9 Pt at 2.72 to 2.91 Å [cuboctahedron]", "Rh1": "3 Mo at 2.66 Å, 7 Pt at 2.72 to 2.82 Å and 2 Rh at 2.85 Å [cuboctahedron]", "Rh2": "2 Mo at 2.56 Å, 8 Pt at 2.66 to 2.93 Å and 2 Rh at 2.85 Å [cuboctahedron]", "Pt1": "3 Mo (1 at 2.71, 1 at 2.83 and 1 at 2.91 Å), 6 Pt (2 at 2.73 and 4 at 2.76 Å) and 3 Rh (2 at 2.77 and 1 at 2.93 Å) [cuboctahedron]", "Pt2": "3 Mo (1 at 2.72, 1 at 2.82 and 1 at 2.83 Å), 7 Pt at 2.72 to 2.94 Å and 2 Rh at 2.78 Å [cuboctahedron]", "Pt3": "2 Mo at 2.68 Å, 4 Rh (1 at 2.72, 1 at 2.82 and 2 at 2.87 Å) and 6 Pt at 2.72 to 2.94 Å [cuboctahedron]", "Pt4 and Pt5": "7 Pt at 2.72 to 2.80 Å, 1 Rh at 2.66 to 2.75 Å and 4 Mo at 2.79 to 2.88 Å [cuboctahedron]", "Pt6": "3 Mo (1 at 2.69 and 2 at 2.72 Å), 4 Rh (1 at 2.70, 2 at 2.72 and 1 at 2.84 Å) and 5 Pt (2 at 2.79, 1 at 2.80 and 2 at 2.84 Å) [cuboctahedron]"}, "shortest_distances_of_other_pairs_Å": {"Mo–Mo": 3.88}, "lowest_mixture_of_other_formulas": [{"formula": "MoRh2Pt6", "space_group": "P4_2/mnm", "share_of_atoms": 0.45, "formation_energy_eV_per_atom": -0.221, "structure_is_by_analogy": true}, {"formula": "MoPt2", "space_group": "Immm", "share_of_atoms": 0.4, "formation_energy_eV_per_atom": -0.387, "structure_is_from": "the Materials Project"}, {"formula": "MoRh6Pt2", "space_group": "Fmm2", "share_of_atoms": 0.15, "formation_energy_eV_per_atom": -0.197, "structure_is_from": "our own calculations"}], "energy_above_that_mixture_meV_per_atom": 38}, "notes_on_the_results": {"notes": ["No lower state came from starting with parallel or opposed spins."]}, "run_times": {"relaxation_and_ground_state": ["The learned potential PET-MAD, first guess at the structure, which DFT may not use (10 atoms): 10 s on 4 vCPUs (AMD EPYC).", "r²SCAN single point, 3 runs (10 atoms): from 22 s (240 k-points, light settings) to 41 s (72 k-points, spin-polarised) on 4 vCPUs (Intel Xeon), summing to 91 s.", "r²SCAN single point, 9 runs: from 9 s (10 atoms, 240 k-points, spin-polarised, light settings) to 52 s (20 atoms, 120 k-points, spin-polarised, light settings) on 16 vCPUs (AMD EPYC), summing to 3.8 min.", "r²SCAN relaxation (10 atoms, 288 k-points, 5 steps): 20 s on 16 vCPUs (AMD EPYC).", "r²SCAN single point with band energies (10 atoms, 360 k-points, bands at 431 k-points): 33 s on 16 vCPUs (AMD EPYC).", "r²SCAN single point with density of states (10 atoms, 144 k-points, 1,152-point k-mesh for the density of states): 11 s on 16 vCPUs (AMD EPYC).", "r²SCAN+SOC single point with density of states (10 atoms, 144 k-points, 1,152-point k-mesh for the density of states): 62 s on 16 vCPUs (AMD EPYC).", "Together these used 1.7 vCPU-hours."]}}